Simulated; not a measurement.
{"formula": "Pr3WO6Cl3", "space_group": "P6_3/m", "property": "electronic permittivity and Born charges", "method": {"name": "HSE06 perturbation theory, with the ions held, on the structure from r²SCAN", "program": "our DFT code", "known_error": "In our tests of HSE06 on 19 crystals without moments, the electronic permittivity was typically 2% from the measured one, and at worst 35% too low, but no tested crystal had 4f in the core."}, "notes": ["The indices and the reflectance, at normal incidence, hold well below the gap and above the vibrations, and the polarisability is by Clausius and Mossotti's relation. A single permittivity is a mean over directions, and the single index and the reflectance follow from the mean electronic permittivity. The principal indices are listed lowest first, and the birefringence is their spread.", "Tensors have x along a and y in the plane of a and b, and a Born tensor is that of the atom at its site's listed position, with a row for each direction of the field.", "The structure's stability wasn't tested in HSE06.", "The values leave out spin–orbit coupling.", "The remaining notes are on the crystal's structure and ground state.", "Pr is calculated as trivalent, with its 4f electrons held in the core, so their moment and levels are left out. Its PAW file is pslibrary's, regenerated with an added f projector that was set by agreement with VASP.", "Pr's filled 4f level can really lie above the anions' bands, and narrow the gap greatly.", "The gap in r²SCAN is usually too narrow, unless a real 4f level lies inside it.", "The ground state's values with spin–orbit coupling are our DFT code's without it, plus the changes that VASP finds in r²SCAN, since our DFT code can't add it with our PAW files that hold 4f electrons in the core."], "caution": "Some of these results are doubtful; see the notes after them.", "structure": {"cell": {"a": 9.366, "c": 5.401}, "sites": [["Pr", "6h", 0.4045, 0.0905, 0.25], ["W", "2c", "1/3", "2/3", 0.25], ["O", "12i", 0.1624, 0.5255, 0.0211], ["Cl", "6h", 0.0478, 0.8073, 0.25]], "relaxed_in": "r²SCAN", "starting_structure": "a calculated one from the Materials Project"}, "values": {"electronic_permittivity": 4.28, "refractive_index": 2.07, "principal_refractive_indices": [2.04, 2.04, 2.127], "birefringence": 0.087, "reflectance_below_the_gap": 0.121, "electronic_polarisability_Å3_per_formula_unit": 25.6, "electronic_permittivity_tensor": [[4.16, 0, 0], [0, 4.16, 0], [0, 0, 4.52]], "born_charges_e": [{"site": "Pr", "mean": 4.25, "tensor": [[3.73, 0.09, 0], [0.25, 4.64, 0], [0, 0, 4.37]]}, {"site": "W", "mean": 6.17, "tensor": [[5.21, 0.16, 0], [-0.16, 5.21, 0], [0, 0, 8.11]]}, {"site": "O", "mean": -2.46, "tensor": [[-2.31, -0.51, -0.52], [-0.55, -2.27, -0.38], [-0.76, -0.42, -2.79]]}, {"site": "Cl", "mean": -1.39, "tensor": [[-1.49, -0.47, 0], [-0.43, -1.2, 0], [0, 0, -1.48]]}]}, "ground_state": {"method": "r²SCAN", "program": "our DFT code", "energy_above_hull_meV_per_atom": 0, "magnetic_order_without_4f_moments": "none"}, "notes_on_the_results": {"notes": ["The field's k-mesh was a little too coarse. So HSE06's response is corrected by two thirds of the change that r²SCAN shows from that mesh to a converged one, since HSE06's electronic permittivity changed by about that share in our tests. Uncorrected, the mean electronic permittivity is 4.27."]}, "run_times": {"this_property": ["Our DFT code, HSE06 single point (26 atoms, 12 k-points): 59 s on 16 vCPUs (AMD EPYC).", "Our DFT code, HSE06 DFPT permittivity and Born charges with their ground state (26 atoms, 12 k-points): 7.7 min on 32 vCPUs (AMD EPYC).", "Our DFT code, r²SCAN DFPT permittivity and Born charges with their ground state, 2 runs (26 atoms): 64 s (12 k-points) and 3.8 min (45 k-points, 96-point k-mesh for the field's response in a reduced basis) on 16 vCPUs.", "Together these used 5.7 vCPU-hours."]}}